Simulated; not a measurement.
{"material": "Fm-3m Al(111) on Fddd TiGe₂(111)", "family": "joints between two conductors", "design": {"substrate": "TiGe2", "film": "Al", "fit": 1}, "method": "One abrupt interface between two stoichiometric slabs in vacuum, at 0 K, with the film strained to the substrate. Indices are on the axes of each space group's standard setting. Each crystal was relaxed beforehand in r²SCAN+rVV10 in VASP. The learned potential PET-MAD ranked its faces and endings, and with D3 chose the arrangement, and but for magnetic metals and some other magnets set the film's thinning and inner displacements and each slab's far face, which DFT holds as they are. r²SCAN+rVV10 in our DFT code (PAW, 480 eV, dipole correction) relaxed up to 6 Å on each side of the interface, and the same atoms of each slab alone, for up to three pairs of endings. The values are those of the pair with the highest work of separation less the cost of its two cuts, which is the potential's less what the bare slabs gain in DFT.", "check_against_measurements": {"summary": "The works were compared with published values for 30 pairs. The 6 pairs of solid elements, whose values rest on estimated surface energies, were 0.27 J/m² off (root mean square), but the 24 of a metal on a carbide, nitride or boride, mostly measured as liquid drops and then raised by 28% (the median by which the solid metals' calculated surface energies exceed their liquids' measured surface tensions), were 1.3 J/m² too high on average, and their differences hardly beat predicting none (1.15 against 1.26 J/m²). The work functions of 41 faces, nearly all of elements, were 0.31 eV off, and 0.11 eV too low on average. Works between other compounds, and the distance, are unchecked. About a fifth of the library was added after this comparison: most of its magnets, ordered alloys and semimetals, every crystal of over 24 atoms, and those with Pr, Nd or a noble gas.", "properties": {"work of separation": {"bar": "missed, with an error in a change of 1.18 J/m², against a bar of 0.45 and 1.44 for predicting no change", "least_change_taken_as_resolved": "1.45 J/m²"}, "contact potential": {"bar": "missed, with an error in a change of 0.41 eV, against a bar of 0.30 and 0.82 for predicting no change", "least_change_taken_as_resolved": "0.45 eV"}}}, "warnings": ["Nothing tests how far the two crystals would react in time, or whether this interface could be grown. Other faces, endings or oxygen contents can give very different values."], "caution": "Some of these results are doubtful; see the notes after them.", "substrate": {"formula": "TiGe2", "space_group": "Fddd", "lattice_lengths_A": [5.016, 8.589, 8.74], "face": "(111)", "cells_in_the_ending": 1, "outer_planes_before_relaxing": "Ge, Ge at 1.0 Å, Ti at 1.3 Å, Ti at 2.3 Å", "on_the_relaxed_bare_face": "each element's outermost atom lies at a depth of 0.0 Å for Ge and 1.1 Å for Ti", "bare_work_function_eV": 4.45}, "film": {"formula": "Al", "space_group": "Fm-3m", "lattice_lengths_A": [3.978, 3.978, 3.978], "face": "(111)", "cells_in_the_ending": 1, "outer_planes_before_relaxing": "Al, Al at 2.3 Å", "note": "The lattice lengths are the unstrained crystal's, and the bare levels the strained film's.", "bare_work_function_eV": 4.15}, "fit": "7 cells of Al(111) on 2 of TiGe₂(111), with [1-21] along [1-10], in 48.5 Å² and 78 atoms; the film is strained by +2.1% and −0.9% in the plane and −0.2% along its normal", "values": {"work_of_separation_J_per_m2": 1.61, "shortest_distance_across_A": 2.41, "contact_potential_eV": -0.31}, "standard_errors": {}, "definitions": {"work_of_separation_J_per_m2": "The energy to part the interface into two relaxed slabs, with the film still strained.", "shortest_distance_across_A": "The shortest distance between an atom of the substrate and one of the film.", "contact_potential_eV": "The film's work function less the substrate's, on the bare faces that join."}, "search": ["the learned potential PET-MAD, with D3's dispersion, relaxed 32 placings, and has a work of separation of 1.81 J/m² for this one", "TiGe₂ ends, before relaxing and in one cell of its face, in Ge, Ge at 1.0 Å, Ti at 1.3 Å, Ti at 2.3 Å"], "other_endings": [], "bonding": "shortest distance across 2.41 Å (Al–Ge, the film's atom first); contacts within 1.17 times their covalent radii and 0.7 Å of both atoms' shortest: Al–Ge 20.6 per nm² at 2.41–2.79 Å, Al–Ti 10.3 per nm² at 2.72–3.19 Å", "structure": {"cell_A": [[4.973, 0.0, 0.0], [-2.444, 9.754, 0.0], [0.0, 0.0, 38.4]], "symbols": "Ge Ge Ti Ti Ge Ge Ge Ge Ti Ti Ge Ge Ge Ge Ti Ti Ge Ge Ge Ge Ti Ti Ge Ge Ge Ge Ti Ti Ge Ge Ge Ge Ti Ti Ge Ge Al Al Al Al Al Al Al Al Al Al Al Al Al Al Al Al Al Al Al Al Al Al Al Al Al Al Al Al Al Al Al Al Al Al Al Al Al Al Al Al Al Al", "substrate_atoms": 36, "positions_from_the_learned_potential_A": [[1.3, 2.63, 7.16], [2.73, 0.47, 7.8], [3.84, 2.83, 8.22], [1.39, 4.83, 9.11], [1.39, 2.21, 9.61], [3.84, 4.21, 10.41], [3.87, 1.59, 10.76], [1.35, 3.56, 11.77], [1.34, 0.95, 12.06], [3.81, 2.89, 13.03], [3.75, 0.31, 13.37], [1.26, 2.21, 14.32], [2.52, 4.48, 14.65], [3.78, 1.6, 15.69], [-0.02, 3.88, 15.82], [1.17, 0.89, 17.03], [2.32, 3.21, 17.25], [3.59, 0.22, 17.99], [2.56, 7.51, 7.16], [-0.98, 5.35, 7.8], [0.14, 7.7, 8.22], [-2.32, 9.71, 9.11], [2.65, 7.08, 9.61], [0.13, 9.08, 10.41], [0.16, 6.47, 10.76], [2.62, 8.44, 11.77], [2.61, 5.82, 12.06], [0.11, 7.78, 13.03], [0.05, 5.19, 13.36], [2.55, 7.09, 14.3], [-1.16, 9.37, 14.71], [0.05, 6.49, 15.67], [1.29, 8.72, 15.83], [2.57, 5.75, 16.92], [-1.36, 8.09, 17.28], [0.12, 5.13, 18.04], [0.43, 2.17, 31.24], [1.27, 0.78, 28.93], [4.6, 0.78, 26.65], [0.46, 2.17, 24.35], [1.37, 0.77, 22.13], [-0.17, 0.87, 19.97], [0.45, 4.95, 31.24], [1.28, 3.56, 28.93], [-0.36, 3.57, 26.65], [0.47, 4.96, 24.35], [1.31, 3.57, 22.08], [-0.37, 3.51, 19.92], [2.93, 3.56, 31.24], [3.76, 2.17, 28.93], [2.12, 2.17, 26.65], [2.95, 3.57, 24.35], [3.78, 2.16, 22.13], [2.22, 2.05, 19.66], [0.46, 7.74, 31.24], [1.29, 6.35, 28.93], [-0.35, 6.35, 26.65], [0.48, 7.75, 24.35], [1.31, 6.39, 21.85], [-1.13, 6.6, 19.67], [2.94, 6.35, 31.24], [-1.2, 4.96, 28.93], [2.13, 4.96, 26.65], [2.96, 6.35, 24.35], [-1.2, 4.98, 22.05], [2.09, 4.72, 19.71], [2.92, 0.77, 31.24], [1.3, 9.14, 28.93], [-0.34, 9.14, 26.65], [2.94, 0.78, 24.35], [1.36, 9.11, 22.06], [-0.41, 9.09, 19.84], [-2.02, 9.13, 31.24], [-1.19, 7.74, 28.93], [2.14, 7.75, 26.65], [-2.0, 9.14, 24.35], [-1.18, 7.75, 22.12], [1.37, 7.37, 18.79]], "relaxed_positions_A": [[1.3, 2.63, 7.16], [2.73, 0.47, 7.8], [3.84, 2.83, 8.22], [1.39, 4.83, 9.11], [1.39, 2.21, 9.61], [3.84, 4.21, 10.41], [3.87, 1.59, 10.76], [1.35, 3.56, 11.77], [1.34, 0.95, 12.06], [3.81, 2.89, 13.04], [3.76, 0.31, 13.41], [1.26, 2.21, 14.32], [2.52, 4.48, 14.66], [3.78, 1.61, 15.71], [-0.02, 3.88, 15.84], [1.22, 0.9, 17.04], [2.34, 3.24, 17.26], [3.68, 0.26, 18.02], [2.56, 7.51, 7.16], [-0.98, 5.35, 7.8], [0.14, 7.7, 8.22], [-2.32, 9.71, 9.11], [2.65, 7.08, 9.61], [0.13, 9.08, 10.41], [0.16, 6.47, 10.76], [2.62, 8.44, 11.77], [2.61, 5.82, 12.06], [0.11, 7.78, 13.04], [0.05, 5.19, 13.38], [2.55, 7.09, 14.31], [-1.16, 9.37, 14.73], [0.06, 6.49, 15.67], [1.29, 8.72, 15.87], [2.57, 5.76, 16.9], [-1.32, 8.11, 17.31], [0.12, 5.13, 18.07], [0.48, 2.19, 31.36], [1.32, 0.8, 29.05], [4.65, 0.8, 26.77], [0.51, 2.2, 24.48], [1.41, 0.79, 22.2], [-0.12, 0.92, 20.02], [0.5, 4.98, 31.36], [1.33, 3.59, 29.05], [-0.31, 3.59, 26.77], [0.52, 4.98, 24.48], [1.35, 3.6, 22.15], [-0.31, 3.55, 19.98], [2.98, 3.58, 31.36], [3.81, 2.2, 29.05], [2.17, 2.2, 26.77], [3.0, 3.59, 24.48], [3.81, 2.19, 22.21], [2.26, 2.1, 19.67], [0.51, 7.77, 31.36], [1.34, 6.38, 29.05], [-0.3, 6.38, 26.77], [0.53, 7.77, 24.48], [1.34, 6.41, 21.88], [-1.13, 6.66, 19.68], [2.99, 6.37, 31.36], [-1.15, 4.98, 29.05], [2.18, 4.98, 26.77], [3.01, 6.38, 24.48], [-1.16, 5.01, 22.11], [2.13, 4.75, 19.72], [2.96, 0.8, 31.36], [1.35, 9.16, 29.05], [-0.29, 9.16, 26.77], [2.99, 0.8, 24.48], [1.4, 9.15, 22.14], [-0.35, 9.13, 19.86], [-1.97, 9.16, 31.36], [-1.14, 7.77, 29.05], [2.19, 7.77, 26.77], [-1.95, 9.16, 24.48], [-1.14, 7.77, 22.17], [1.35, 7.4, 18.71]], "largest_force_eV_per_A": 0.024}, "notes_on_the_results": {"warnings": ["The joined cell has rearranged, moving an atom of Al in Al by 1.5 Å, and another search could end elsewhere."]}, "run_times": ["structure search with the learned potential PET-MAD and D3 (78 atoms): 118 s on 16 vCPUs (AMD EPYC).", "r²SCAN+rVV10 relaxation of a slab in our DFT code, 3 runs (36 to 78 atoms): 40 to 199 s each on 16 vCPUs (AMD EPYC, Intel Xeon).", "r²SCAN+rVV10 single point of a slab in our DFT code, 3 runs (36 to 78 atoms): 20 to 245 s each on 16 vCPUs (AMD EPYC, Intel Xeon)."]}